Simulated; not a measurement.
{"series": "Ions by the loss of X from SiHClX2, in the gas", "what_changes": "the ligand X", "about": "These values are gathered from the members' own records, and the series may have further members that aren't given here. A pair of members is compared in the methods that have both. The methods disagree on it if two put it in opposite orders, each by more than any stated margin, and it's otherwise too close to tell if one is within that margin. Signs are counted likewise. A percentage is null where the mean size is within the margin. Agreement between methods doesn't show that they're right.", "quantities": [{"quantity": "the threshold at 0 K of dissociative attachment, with the electron on what is lost, in eV", "methods_and_checks": ["A threshold is the least energy that an electron has to bring for the parts at rest, with no barrier or resonance calculated, and a negative one means that the step gives out energy. Single points in PySCF, in a triple-zeta basis with diffuse functions (quadruple zeta for CCSD(T)), on ωB97X-D3(BJ) structures, with a shared spin–orbit shift and, unless the value is vertical, zero-point energy. A member may never have been made. Each ion has the lowest form that any start reached. Other isomers weren't searched for, and may lie lower. Thresholds of attachment aren't checked against measurements."], "members": [{"member": "e⁻ + SiHMe2Cl → SiHMeCl + CH3⁻ (X = Me)", "ωB97M-V": 3.95, "PBE0-D3(BJ)": 3.86, "r²SCAN-D4": 3.74, "B2GP-PLYP-D3(BJ)": 3.9, "CCSD(T)": 3.88}, {"member": "e⁻ + SiHF2Cl → SiHFCl + F⁻ (X = F)", "ωB97M-V": 3.5, "PBE0-D3(BJ)": 3.33, "r²SCAN-D4": 3.37, "B2GP-PLYP-D3(BJ)": 3.42, "CCSD(T)": 3.55}, {"member": "e⁻ + SiHClBr2 → SiHClBr + Br⁻ (X = Br)", "ωB97M-V": 0.68, "PBE0-D3(BJ)": 0.59, "r²SCAN-D4": 0.51, "B2GP-PLYP-D3(BJ)": 0.64, "CCSD(T)": 0.65}, {"member": "e⁻ + SiHClI2 → SiHClI + I⁻ (X = I)", "ωB97M-V": 0.1, "PBE0-D3(BJ)": 0.05, "r²SCAN-D4": -0.07, "B2GP-PLYP-D3(BJ)": 0.12, "CCSD(T)": 0.06}], "agreement": {"margin": 0.05, "all methods": {"on_each_member's_sign": {"agree": 3, "disagree": 1}, "on_each_pair's_order": {"agree": 6, "disagree": 0}}, "PBE0-D3(BJ) against ωB97M-V": {"on_each_member's_sign": {"agree": 3, "disagree": 0, "too_close_to_tell": 1}, "on_each_pair's_order": {"agree": 6, "disagree": 0}, "mean_difference": -0.1, "mean_absolute_difference_as_percent_of_the_mean_size": 4.9, "mean_absolute_difference_in_changes_between_members_as_percent_of_their_mean_size": 2.5}, "r²SCAN-D4 against ωB97M-V": {"on_each_member's_sign": {"agree": 3, "disagree": 1}, "on_each_pair's_order": {"agree": 6, "disagree": 0}, "mean_difference": -0.17, "mean_absolute_difference_as_percent_of_the_mean_size": 8.3, "mean_absolute_difference_in_changes_between_members_as_percent_of_their_mean_size": 1.7}, "B2GP-PLYP-D3(BJ) against ωB97M-V": {"on_each_member's_sign": {"agree": 4, "disagree": 0}, "on_each_pair's_order": {"agree": 6, "disagree": 0}, "mean_difference": -0.0375, "mean_absolute_difference_as_percent_of_the_mean_size": 2.3, "mean_absolute_difference_in_changes_between_members_as_percent_of_their_mean_size": 2.2}, "CCSD(T) against ωB97M-V": {"on_each_member's_sign": {"agree": 4, "disagree": 0}, "on_each_pair's_order": {"agree": 6, "disagree": 0}, "mean_difference": -0.0225, "mean_absolute_difference_as_percent_of_the_mean_size": 2.3, "mean_absolute_difference_in_changes_between_members_as_percent_of_their_mean_size": 2.6}}}, {"quantity": "the threshold at 0 K of dissociative ionisation, in eV", "methods_and_checks": ["A threshold is the least energy that an electron has to bring for the parts at rest, with no barrier or resonance calculated, and a negative one means that the step gives out energy. Single points in PySCF, in a triple-zeta basis with diffuse functions (quadruple zeta for CCSD(T)), on ωB97X-D3(BJ) structures, with a shared spin–orbit shift and, unless the value is vertical, zero-point energy. A member may never have been made. Each ion has the lowest form that any start reached. Other isomers weren't searched for, and may lie lower. The check that follows covers only the members that are marked as within it. On 16 measured thresholds of dissociative ionisation (of halomethanes, three hydrides and three carbonyls), ωB97M-V is off by a mean of 0.25 eV (2.1%), which passes the limit of 3% that was set beforehand, as do its trends."], "members": [{"member": "e⁻ + SiHMe2Cl → SiHMeCl⁺ + CH3 + 2 e⁻ (X = Me)", "ωB97M-V": 11.1, "PBE0-D3(BJ)": 11.09, "r²SCAN-D4": 10.97, "B2GP-PLYP-D3(BJ)": 11.04, "CCSD(T)": 11.17}, {"member": "e⁻ + SiHF2Cl → SiHFCl⁺ + F + 2 e⁻ (X = F)", "ωB97M-V": 14.76, "PBE0-D3(BJ)": 14.7, "r²SCAN-D4": 14.84, "B2GP-PLYP-D3(BJ)": 14.77, "CCSD(T)": 14.89}, {"member": "e⁻ + SiHClBr2 → SiHClBr⁺ + Br + 2 e⁻ (X = Br)", "ωB97M-V": 11.52, "PBE0-D3(BJ)": 11.65, "r²SCAN-D4": 11.67, "B2GP-PLYP-D3(BJ)": 11.55, "CCSD(T)": 11.6}, {"member": "e⁻ + SiHClI2 → SiHClI⁺ + I + 2 e⁻ (X = I)", "ωB97M-V": 10.52, "PBE0-D3(BJ)": 10.67, "r²SCAN-D4": 10.62, "B2GP-PLYP-D3(BJ)": 10.55, "CCSD(T)": 10.53}], "agreement": {"margin": 0.05, "all methods": {"on_each_member's_sign": {"agree": 4, "disagree": 0}, "on_each_pair's_order": {"agree": 6, "disagree": 0}}, "PBE0-D3(BJ) against ωB97M-V": {"on_each_member's_sign": {"agree": 4, "disagree": 0}, "on_each_pair's_order": {"agree": 6, "disagree": 0}, "mean_difference": 0.0525, "mean_absolute_difference_as_percent_of_the_mean_size": 0.7, "mean_absolute_difference_in_changes_between_members_as_percent_of_their_mean_size": 5.9}, "r²SCAN-D4 against ωB97M-V": {"on_each_member's_sign": {"agree": 4, "disagree": 0}, "on_each_pair's_order": {"agree": 6, "disagree": 0}, "mean_difference": 0.05, "mean_absolute_difference_as_percent_of_the_mean_size": 1.0, "mean_absolute_difference_in_changes_between_members_as_percent_of_their_mean_size": 6.5}, "B2GP-PLYP-D3(BJ) against ωB97M-V": {"on_each_member's_sign": {"agree": 4, "disagree": 0}, "on_each_pair's_order": {"agree": 6, "disagree": 0}, "mean_difference": 0.0025, "mean_absolute_difference_as_percent_of_the_mean_size": 0.3, "mean_absolute_difference_in_changes_between_members_as_percent_of_their_mean_size": 2.2}, "CCSD(T) against ωB97M-V": {"on_each_member's_sign": {"agree": 4, "disagree": 0}, "on_each_pair's_order": {"agree": 6, "disagree": 0}, "mean_difference": 0.0725, "mean_absolute_difference_as_percent_of_the_mean_size": 0.6, "mean_absolute_difference_in_changes_between_members_as_percent_of_their_mean_size": 2.8}}}, {"quantity": "the threshold at 0 K of dissociative attachment, with the electron on what remains, in eV", "methods_and_checks": ["A threshold is the least energy that an electron has to bring for the parts at rest, with no barrier or resonance calculated, and a negative one means that the step gives out energy. Single points in PySCF, in a triple-zeta basis with diffuse functions (quadruple zeta for CCSD(T)), on ωB97X-D3(BJ) structures, with a shared spin–orbit shift and, unless the value is vertical, zero-point energy. A member may never have been made. Each ion has the lowest form that any start reached. Other isomers weren't searched for, and may lie lower. Thresholds of attachment aren't checked against measurements."], "members": [{"member": "e⁻ + SiHMe2Cl → SiHMeCl⁻ + CH3 (X = Me)", "ωB97M-V": 2.29, "PBE0-D3(BJ)": 2.28, "r²SCAN-D4": 2.17, "B2GP-PLYP-D3(BJ)": 2.31, "CCSD(T)": 2.27}, {"member": "e⁻ + SiHF2Cl → SiHFCl⁻ + F (X = F)", "ωB97M-V": 4.68, "PBE0-D3(BJ)": 4.6, "r²SCAN-D4": 4.8, "B2GP-PLYP-D3(BJ)": 4.81, "CCSD(T)": 4.83}, {"member": "e⁻ + SiHClBr2 → SiHClBr⁻ + Br (X = Br)", "ωB97M-V": 1.37, "PBE0-D3(BJ)": 1.51, "r²SCAN-D4": 1.59, "B2GP-PLYP-D3(BJ)": 1.51, "CCSD(T)": 1.44}, {"member": "e⁻ + SiHClI2 → SiHClI⁻ + I (X = I)", "ωB97M-V": 0.34, "PBE0-D3(BJ)": 0.55, "r²SCAN-D4": 0.54, "B2GP-PLYP-D3(BJ)": 0.53, "CCSD(T)": 0.4}], "agreement": {"margin": 0.05, "all methods": {"on_each_member's_sign": {"agree": 4, "disagree": 0}, "on_each_pair's_order": {"agree": 6, "disagree": 0}}, "PBE0-D3(BJ) against ωB97M-V": {"on_each_member's_sign": {"agree": 4, "disagree": 0}, "on_each_pair's_order": {"agree": 6, "disagree": 0}, "mean_difference": 0.065, "mean_absolute_difference_as_percent_of_the_mean_size": 5.1, "mean_absolute_difference_in_changes_between_members_as_percent_of_their_mean_size": 7.3}, "r²SCAN-D4 against ωB97M-V": {"on_each_member's_sign": {"agree": 4, "disagree": 0}, "on_each_pair's_order": {"agree": 6, "disagree": 0}, "mean_difference": 0.105, "mean_absolute_difference_as_percent_of_the_mean_size": 7.6, "mean_absolute_difference_in_changes_between_members_as_percent_of_their_mean_size": 7.9}, "B2GP-PLYP-D3(BJ) against ωB97M-V": {"on_each_member's_sign": {"agree": 4, "disagree": 0}, "on_each_pair's_order": {"agree": 6, "disagree": 0}, "mean_difference": 0.12, "mean_absolute_difference_as_percent_of_the_mean_size": 5.5, "mean_absolute_difference_in_changes_between_members_as_percent_of_their_mean_size": 3.7}, "CCSD(T) against ωB97M-V": {"on_each_member's_sign": {"agree": 4, "disagree": 0}, "on_each_pair's_order": {"agree": 6, "disagree": 0}, "mean_difference": 0.065, "mean_absolute_difference_as_percent_of_the_mean_size": 3.5, "mean_absolute_difference_in_changes_between_members_as_percent_of_their_mean_size": 3.7}}}]}